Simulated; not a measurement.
{"formula": "Dy(OH)3", "space_group": "P6_3/m", "property": "Seebeck coefficient against doping and temperature", "of": {"carriers": "holes"}, "method": {"name": "Boltzmann equation at a constant relaxation time, on r²SCAN's bands with spin–orbit coupling", "program": "VASP 6.6.1 and BoltzTraP2 26.3.1", "known_error": "In our only tests with gaps over 1 eV in r²SCAN, on three oxides and TiCoSb, whose gaps reach 2.2 eV, it fell short of all 14 measured coefficients, typically by a third."}, "notes": ["The bands are VASP's, with its own PAW files, since our DFT code can't give spin–orbit coupling with the PAW files that we made to hold 4f in the core. So their gap without the coupling can differ from the ground state's.", "BoltzTraP2 interpolated the bands from 72 k-points that symmetry leaves distinct, and misses further points near the edges by about 1 meV.", "Each mass is that of one parabolic band with as many holes and the same conductivity or Seebeck coefficient.", "The values without an axis are for grains of all orientations side by side.", "While one sign of carrier conducts, the coefficient depends on how the relaxation time changes with energy, and not on its length. The second set of values has scattering in proportion to the density of states, which in doped crystals missed measurements by more, nearly always falling short, and sometimes had the wrong sign.", "Doping only moves the Fermi level in the static crystal's bands, which is crude at 10²¹ per cm³. Phonon drag and polarons are left out, and whether the crystal can be so doped or so heated isn't calculated.", "The remaining notes are on the crystal's structure and ground state.", "Dy is calculated as trivalent, with its 4f electrons held in the core, so their moment and levels are left out. Its PAW file is pslibrary's, regenerated with an added f projector that was set by agreement with VASP.", "The gap in r²SCAN is usually too narrow, but the 4f levels that are left out, above all Pr's and Tb's, can really lie inside a wide gap, and make the real one narrower still."], "caution": "Some of these results are doubtful; see the notes after them.", "values": {"net_doping_per_cm3": [1e+18, 1e+19, 1e+20, 1e+21], "seebeck_coefficient_microvolt_per_K": {"300 K": [530, 334, 154, 58], "600 K": [639, 442, 252, 115], "900 K": [714, 516, 323, 157]}, "seebeck_coefficient_with_scattering_by_density_of_states_microvolt_per_K": {"300 K": [470, 274, 100, -1], "600 K": [562, 364, 173, 26], "900 K": [624, 426, 231, 64]}, "seebeck_coefficient_by_axis_microvolt_per_K": {"a": {"300 K": [540, 344, 165, 73], "600 K": [660, 463, 274, 130], "900 K": [733, 535, 340, 167]}, "c": {"300 K": [525, 328, 147, 43], "600 K": [624, 427, 236, 99], "900 K": [699, 501, 307, 148]}}, "conductivity_over_relaxation_time_1e18_per_ohm_m_s": {"300 K": [0.023, 0.23, 2.1, 14], "600 K": [0.018, 0.18, 1.7, 13], "900 K": [0.014, 0.14, 1.4, 11]}, "conductivity_over_relaxation_time_by_axis_1e18_per_ohm_m_s": {"a": {"300 K": [0.013, 0.12, 1.2, 10], "600 K": [0.011, 0.11, 1.1, 9.6], "900 K": [0.0096, 0.096, 0.95, 8.4]}, "c": {"300 K": [0.043, 0.43, 3.9, 21], "600 K": [0.032, 0.31, 2.9, 19], "900 K": [0.023, 0.23, 2.2, 16]}}, "fermi_level_below_the_valence_band_top_eV": {"300 K": [-0.1, -0.03, 0.04, 0.2], "600 K": [-0.26, -0.14, -0.01, 0.17], "900 K": [-0.45, -0.27, -0.09, 0.13]}, "conductivity_mass_in_electron_masses": {"300 K": [1.2, 1.2, 1.3, 2.0], "600 K": [1.6, 1.6, 1.6, 2.2], "900 K": [2.0, 2.0, 2.1, 2.6]}, "seebeck_mass_in_electron_masses": {"300 K": [1.3, 1.3, 1.4, 2.0], "600 K": [1.5, 1.6, 1.6, 2.1], "900 K": [1.8, 1.8, 1.9, 2.2]}, "highest_power_factor_over_relaxation_time_1e10_W_per_m_K2_s": {"300 K": 5.0, "600 K": 17, "900 K": 27}, "doping_at_that_power_factor_per_cm3": {"300 K": 1e+20, "600 K": 1e+21, "900 K": 1e+21}, "seebeck_coefficient_at_that_power_factor_microvolt_per_K": {"300 K": 139, "600 K": 115, "900 K": 157}, "gap_of_these_bands_eV": 4.32}, "structure": {"cell": {"a": 6.253, "c": 3.527}, "sites": [["Dy", "2c", "1/3", "2/3", 0.25], ["O", "6h", 0.3955, 0.0837, 0.25], ["H", "6h", 0.2762, 0.1381, 0.25]], "relaxed_in": "r²SCAN", "starting_structure": "a measured one from the Crystallography Open Database"}, "ground_state": {"method": "r²SCAN", "program": "our DFT code", "energy_above_hull_meV_per_atom": 0, "magnetic_order_without_4f_moments": "none"}, "notes_on_the_results": {"notes": ["The bands have a gap of 4.32 eV, against a gap of 4.33 eV without spin–orbit coupling. The 4f electrons of Dy are held in the core. That leaves out their moments, which would scatter the carriers, and their levels, which may lie in the gap and trap them.", "Within 0.3 eV of their top, the valence bands have maxima at Γ (one valley).", "The highest power factor is sought among the dopings of 10¹⁷ to 10²¹ per cm³ that give the coefficient the carriers' own sign, and leave the Fermi level within 0.5 eV of the gap. At 600 and 900 K it is still rising at one of those limits.", "The remaining notes are on the crystal's structure and ground state.", "Learned potentials relaxed some other structures of this formula and put them higher, and DFT didn't calculate them, so one may still be lower."]}, "run_times": {"this_property": ["VASP, r²SCAN single point, 2 runs (14 atoms): 48 s (45 k-points, light settings) and 96 s (225 k-points) on 4 vCPUs (AMD EPYC).", "VASP, r²SCAN single point with band energies (14 atoms, 112 k-points, bands at 94 k-points): 3.6 min on 4 vCPUs (AMD EPYC).", "VASP, r²SCAN+SOC single point with band energies, 2 runs (14 atoms, 112 k-points): 3.8 min (bands at 44 k-points) and 6.4 min (bands at 48 k-points) on 16 vCPUs (AMD EPYC).", "BoltzTraP2, band interpolation and Boltzmann transport (14 atoms, 5 bands, 72 irreducible k-points): 4 s on 4 vCPUs (AMD EPYC).", "BoltzTraP2, band interpolation and search for valleys (14 atoms, 5 bands, 72 irreducible k-points): 3 s on 4 vCPUs (AMD EPYC).", "Together these used 3.1 vCPU-hours."]}}